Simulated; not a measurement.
{"formula": "Ba4PdGa", "space_group": "C2/c", "property": "relaxed structure and formation energy", "method": {"name": "r²SCAN", "program": "dft", "known_error": "On alloys and other crystals with few anions or none in our tests, it missed measured formation enthalpies by 0.05 eV per atom and volumes by 1.5% on average. Its competing phases and elements may have used any of our builds. Put on one zero, their energies agreed within 0.13 meV per atom in nine of ten, but about one magnetic run in fifty ended in another state."}, "notes": ["A learned potential took the relaxation's first steps, and DFT finished it. No distortion of lower symmetry was looked for, except any that an order of spins or orbitals brings, so the crystal may be unstable against one.", "The hull is built from a list of measured and predicted phases of these elements, in the same method. Most of those were relaxed by a learned potential and then loosely by DFT, which in a few left the potential's cell as it was.", "In our tests the cohesive energies of 22 transition metals missed by 0.4 eV per atom on average, and a compound carries its elements' errors in proportion.", "The states at the Fermi level are averaged over about 0.1 eV.", "A label such as Ba1 counts that element's sites, in the structure's order.", "The formation energy is relative to bcc Ba, fcc Pd (ferromagnetic in r²SCAN, unlike the real metal; the moments lower that metal by about 10 meV per Pd atom) and α-Ga.", "Our list of phases has no other structure of this formula, so none was compared."], "caution": "Some of these results are doubtful; see the notes after them.", "structure": {"cell": {"a": 10.426, "b": 15.15, "c": 7.613, "beta": 123.74}, "sites": [["Ba", "8f", 0.1225, 0.1781, 0.0909], ["Ba", "8f", 0.2055, 0.4428, 0.2724], ["Pd", "4e", 0, 0.0007, 0.25], ["Ga", "4e", 0, 0.6354, 0.25]], "relaxed_in": "r²SCAN", "before_relaxation": {"source": "a calculated one from the Alexandria database", "space_group": "C2/c", "cell": {"a": 10.511, "b": 15.37, "c": 7.623, "beta": 123.55}, "sites": [["Ba", "8f", 0.1233, 0.1762, 0.0894], ["Ba", "8f", 0.2042, 0.4418, 0.27], ["Pd", "4e", 0, 0.0018, 0.25], ["Ga", "4e", 0, 0.6354, 0.25]]}}, "values": {"formation_energy_eV_per_atom": -0.346, "energy_above_hull_meV_per_atom": 54, "cohesive_energy_eV_per_atom": 2.86, "band_gap_eV": 0.0, "states_at_fermi_level_per_eV_per_atom": 0.55, "unenhanced_sommerfeld_coefficient_mJ_per_K2_per_mol_of_atoms": 1.3, "density_g_per_cm3": 4.82, "volume_Å3_per_atom": 41.67, "magnetic_order": "ferromagnetic", "kind_of_order_is_decided_in_this_method": false, "net_moment_μB_per_formula_unit": 0.75, "dimensions_of_bonding": 3, "is_polar": false, "nearest_neighbours_Å": {"Ba–Pd": 3.29, "Ba–Ga": 3.48}, "neighbours": {"Ba1": "2 Pd at 3.47 Å, 2 Ga at 3.48 and 3.56 Å and 8 Ba at 3.86 to 4.52 Å", "Ba2": "2 Pd at 3.29 and 3.31 Å, 2 Ga at 3.51 and 3.57 Å and 6 Ba at 3.86 to 4.18 Å", "Pd": "8 Ba (2 at 3.29, 2 at 3.31 and 4 at 3.47 Å)", "Ga": "8 Ba at 3.48 to 3.57 Å"}, "shortest_distances_of_other_pairs_Å": {"Pd–Pd": 3.81}, "lowest_mixture_of_other_formulas": [{"formula": "Ba10Pd3", "space_group": "C2", "share_of_atoms": 0.464, "formation_energy_eV_per_atom": -0.328, "structure_is_from": "our own calculations"}, {"formula": "Ba8Ga7", "space_group": "P2_13", "share_of_atoms": 0.357, "formation_energy_eV_per_atom": -0.468, "structure_is_from": "the Materials Project"}, {"formula": "Ba2Pd", "space_group": "R3m", "share_of_atoms": 0.179, "formation_energy_eV_per_atom": -0.452, "structure_is_from": "OQMD"}], "energy_above_that_mixture_meV_per_atom": 54}, "notes_on_the_results": {"notes": ["A rougher run with slight opposed spins ended close enough in energy to parallel spins that those may not be the lowest, so the kind of order isn't decided.", "DFT often gives a metal weak moments that the real one lacks, so this one's may not be real."]}, "run_times": {"relaxation_and_ground_state": ["The learned potential PET-MAD, first guess at the structure, which DFT may not use (12 atoms): 18 s on 4 vCPUs (AMD EPYC).", "r²SCAN single point, 2 runs (12 atoms): 15 s (60 k-points, light settings) and 28 s (3×3×3 k-mesh, spin-polarised) on 4 vCPUs (AMD EPYC).", "r²SCAN single point, 7 runs (12 atoms, 60 k-points, spin-polarised, light settings): 9 to 94 s each on 16 vCPUs, summing to 3.5 min.", "r²SCAN relaxation, 5 runs (12 atoms): from 18 s (192 k-points, 2 steps) to 43 s (80 k-points, spin-polarised, 6 steps) on 16 vCPUs, summing to 2.3 min.", "r²SCAN single point with band energies (12 atoms, 192 k-points, bands at 164 k-points, spin-polarised): 70 s on 16 vCPUs (AMD EPYC).", "Together these used 1.9 vCPU-hours."]}}